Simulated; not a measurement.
{"material": "amorphous La₅₀Zr₄₀Hf₁₀ oxide", "nominal_atomic_percent": {"Hf": 3.64, "La": 18.18, "O": 63.64, "Zr": 14.55}, "how_its_cells_were_made": "The learned potential PET-MAD-S 1.6 cooled 6 melts of about 99 atoms (starting temperature 4100 to 4500 K) at 91 to 290 K/ps, with its pressure corrected to DFT's, to 45% of their starting temperature, and then to 300 K in a few ps. VASP, in r²SCAN+rVV10 without spin, then relaxed each glass's atoms and volume at 0 K. Springs kept the hot anions from pairing. So fast a quench leaves more disorder than a real glass has, and the composition may really crystallise or unmix.", "cell": "Number 3 of 6. One cell's values scatter about the glass's.", "atoms_in_the_cell": {"Hf": 4, "La": 18, "O": 63, "Zr": 14}, "structure": {"method": "A learned potential's quench, last relaxed in r²SCAN+rVV10 by our DFT code.", "cubic_cell_side_angstrom": 11.378, "positions_angstrom": {"Hf": [[4.05, 9.5, 0.12], [10.3, 8.78, 8.14], [4.23, 1.52, 5.99], [7.32, 1.86, 5.56]], "La": [[5.29, 4.51, 8.81], [10.7, 8.6, 4.47], [4.76, 4.57, 4.9], [1.72, 3.51, 6.78], [2.2, 10.47, 8.19], [8.51, 6.12, 10.13], [10.32, 5.75, 1.87], [7.77, 6.19, 6.11], [8.28, 9.83, 11.35], [0.92, 4.09, 10.54], [4.03, 1.36, 10.57], [0.31, 10.71, 1.39], [2.47, 7.24, 2.6], [10.85, 0.6, 6.08], [5.46, 0.71, 2.63], [5.66, 8.7, 8.7], [6.93, 4.19, 2.02], [6.82, 8.2, 2.89]], "O": [[2.8, 3.05, 4.6], [8.71, 4.04, 0.55], [10.45, 10.88, 4.12], [7.28, 6.74, 1.07], [11.18, 10.76, 8.33], [7.42, 10.48, 8.34], [4.86, 2.47, 1.25], [1.26, 9.27, 2.99], [4.11, 3.41, 6.92], [0.22, 2.72, 5.15], [0.02, 2.49, 8.14], [5.93, 1.06, 6.92], [7.64, 1.91, 2.14], [4.58, 5.06, 2.61], [9.62, 9.57, 2.01], [4.15, 10.48, 9.65], [10.06, 1.03, 1.87], [1.89, 5.74, 8.69], [7.76, 4.66, 8.32], [7.48, 3.86, 5.28], [7.5, 11.26, 4.87], [10.92, 3.8, 2.92], [5.6, 4.79, 0.01], [8.54, 1.78, 7.19], [4.61, 8.13, 1.61], [1.69, 0.64, 10.04], [4.05, 0.07, 4.59], [3.3, 8.38, 7.34], [3.17, 6.09, 0.44], [9.73, 9.92, 6.5], [9.96, 4.6, 6.36], [2.47, 1.15, 6.93], [7.13, 10.46, 2.25], [0.51, 6.25, 0.11], [10.31, 4.85, 9.39], [0.3, 6.75, 3.3], [3.92, 11.19, 1.09], [5.81, 2.27, 9.31], [11.05, 2.36, 11.22], [3.53, 8.66, 4.25], [2.06, 8.89, 0.34], [3.89, 7.77, 10.14], [6.04, 8.99, 11.06], [9.54, 8.25, 9.95], [6.29, 6.66, 9.67], [1.25, 10.13, 5.82], [5.82, 6.76, 4.44], [3.25, 3.55, 10.35], [5.53, 2.3, 4.53], [10.16, 11.17, 10.92], [9.12, 1.82, 4.53], [11.18, 7.55, 6.72], [7.49, 0.65, 10.92], [1.54, 0.68, 3.14], [2.77, 6.2, 5.71], [8.76, 5.36, 3.56], [5.42, 6.12, 6.92], [1.0, 8.35, 8.9], [9.08, 2.08, 9.59], [1.93, 3.58, 1.61], [5.85, 9.0, 6.31], [8.36, 7.96, 7.56], [8.26, 8.36, 4.78]], "Zr": [[7.75, 9.74, 6.28], [5.35, 6.81, 0.11], [3.77, 4.15, 0.98], [11.15, 0.99, 9.66], [9.69, 3.77, 4.54], [2.36, 10.4, 4.25], [1.7, 7.09, 7.25], [9.49, 3.61, 8.11], [1.9, 7.3, 10.48], [1.28, 2.65, 3.32], [8.82, 0.06, 3.1], [9.01, 1.99, 0.39], [7.34, 1.08, 8.88], [4.48, 7.65, 5.73]]}}, "density": {"method": "The volume that VASP's r²SCAN+rVV10 gave after the learned potential's quench.", "known_error": "It was 4% from the measured density (root mean square) in 45 oxide glasses and dense films.", "g_per_cm3": 6.2}, "thermal_conductivity": {"method": "Calculated by the harmonic theory of Allen and Feldman, in r²SCAN+rVV10 without spin, by our plane-wave PAW DFT code. That relaxed the cell's atoms again at its volume, to 0.003 eV/Å, and found its force constants by perturbation theory, at 500 eV and Γ. They were interpolated to 4×4×4 wavevectors, with the long-ranged forces of the Born charges. A mode's diffusivity sums its couplings to the others by the heat flux, and we gave that sum's delta function a Gaussian's standard deviation of 0.96 meV, which is four spacings of the lower half of the modes. The modes have Bose–Einstein statistics, and the structure is frozen at every temperature. Anharmonicity, the long free paths of sound waves, any electrons' heat and a film's interfaces are left out.", "known_error": "It usually reads low, and it failed its check on films. For about 55 bulk oxide glasses at room temperature, it gave a median 0.8 of the measured value, and 0.65 to 1.1 for eight in ten. About a quarter of those were measured as diffusivities, which we multiplied by our own heat capacities. For 19 oxide and nitride films the median was 0.8 too, but that range was 0.5 to 1.6, and it predicted the changes between one laboratory's films no better than assuming none. In–Zn and In–Ga–Zn oxides read 0.45 to 0.75, and no oxide of Hf or Zr could be checked. Other temperatures are nearly unchecked, and the cold values can be much lower still, as Si₃N₄'s was at 100 K.", "at_300_k_w_per_m_k": 0.771, "along_x_y_and_z_at_300_k_w_per_m_k": [0.777, 0.772, 0.763], "by_temperature_w_per_m_k": {"100 K": 0.403, "150 K": 0.549, "200 K": 0.652, "250 K": 0.723, "300 K": 0.771, "400 K": 0.829, "500 K": 0.86, "600 K": 0.878}}, "dielectric_response": {"method": "Perturbation theory in r²SCAN+rVV10 by our DFT code, on a shifted 2×2×2 mesh, with the ions' part from the harmonic modes at Γ. One soft mode can dominate that part in a cell.", "known_error": "These weren't themselves checked against measurements. In 356 oxide cells both constants were a median 2% above those of a method in VASP, whose static constant erred by about 25% against measured oxides. That one was 1.6 to 1.8 times too high for five of nine films with much La or Zr, and only 0.4 to 0.6 of the four highest measured constants, those of Nb₂O₅, SrTa₂O₆, LaLuO₃ and a bismuth borate.", "electronic_dielectric_constant": 4.33, "static_dielectric_constant": 24.1, "mean_born_charges_e": {"Hf": 4.65, "La": 4.21, "O": -2.58, "Zr": 4.86}}, "notes_on_the_results": {"remarks": ["1 of the 6 melts showed Bragg peaks at first, and ended amorphous only when cooled again, faster."]}, "run_times": ["r²SCAN+rVV10 relaxation, perturbation theory with a field and Allen–Feldman sums in our DFT code (99 atoms): 654 s on 16 vCPUs (AMD EPYC)."]}